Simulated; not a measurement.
{"formula": "Ag2ZnSiTe4", "space_group": "I-4", "property": "Bader charges", "method": {"name": "r²SCAN+rVV10, with Bader's analysis of the density", "program": "our DFT code", "known_error": "In our tests on over 100 crystals, our DFT code's and VASP's mean charges of an element differed by 0.01 e in the median, and by about 0.3 e at most, in perchlorates, where our DFT code's match a calculation with all the electrons."}, "notes": ["A Bader charge is not an oxidation state: in a salt it's usually smaller, and in an alloy it also counts how the atoms share the space.", "Our own script averages the atoms' charges, and gives any maximum of the density on a bond between two like atoms of a non-metal or metalloid to those atoms.", "The values leave out spin–orbit coupling.", "The remaining notes are on the crystal's structure and ground state.", "r²SCAN+rVV10 puts Cu's and Ag's filled d levels too high, so such a compound's gap is typically 0.6 to 1.1 eV too narrow, and can close.", "With spin–orbit coupling a gap in r²SCAN+rVV10 is usually too narrow, so it needn't be nearer the real one than the gap without."], "structure": {"cell": {"a": 6.303, "c": 11.82}, "sites": [["Ag", "2a", 0, 0, 0], ["Ag", "2c", 0, 0.5, 0.25], ["Zn", "2b", 0, 0, 0.5], ["Si", "2d", 0, 0.5, 0.75], ["Te", "8g", 0.2242, 0.2593, 0.627]], "relaxed_in": "r²SCAN+rVV10", "starting_structure": "a calculated one, made by putting other elements into a structure from the Materials Project or the Crystallography Open Database and relaxing it with the learned potential PET-OMat"}, "values": {"mean_charges_e": {"Ag": 0.15, "Zn": 0.58, "Si": 0.9, "Te": -0.44}, "mean_basin_volumes_Å3": {"Ag": 24.9, "Zn": 16.9, "Si": 16.6, "Te": 37.9}}, "ground_state": {"method": "r²SCAN+rVV10", "program": "our DFT code", "energy_above_hull_meV_per_atom": 1, "magnetic_order": "none"}, "run_times": {"this_property": ["Our DFT code, r²SCAN+rVV10 single point with Bader charges (8 atoms, 200 k-points): 50 s on 4 vCPUs (AMD EPYC)."]}}